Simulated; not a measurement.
{"material": "amorphous SiO₂/largely crystalline HfO₂ with an oxide layer of Sm", "family": "dipole layers between amorphous silica and largely crystalline hafnia", "design": {"dopant": "Sm", "codopant": null, "share": 50}, "added_cations_1e14_per_cm2": {"Sm": 7.26}, "method": "Learned potentials made this structure. NEP89 quenched the two films, and PET-MAD relaxed them, and then, with every mass set to 25 u, melted the middle of the stack at 5000 K, held it at 3200 K for 4.5 ps, cooled it to 1400 K in 9 ps and then to 100 K, and relaxed it. r²SCAN in our DFT code at 500 eV (PAW, Γ point, dipole correction) then relaxed it for up to 12 steps, towards 0.12 eV/Å. Atoms tagged 0 stayed where the potentials put them, and those tagged 2 moved as one body. The undoped stacks' and crystalline oxides' values were calculated beforehand in our DFT code, with the same PAW files. A threshold shift is the vacuum step of a blank, which is the same stack with a layer of HfO₂, less this stack's. The learned potential is poor for open 4f shells, so it melted Y in place of Sm, and only the DFT relaxation tells the two apart. There Sm is trivalent, with its 4f electrons held in the core, so their levels are left out of the gap.", "check_against_measurements": "This method missed its check: for six elements, differences between mean shifts were 0.32 V off, where 0.25 was allowed and predicting no change gives 0.44. That supports a large change's direction, and not its size. The other quantities are unchecked. No measured shift was compared for Sm.", "limits": "There is no silicon channel, gate metal or fixed charge, and the layer was put at the interface by hand. The potentials have no explicit long-range electrostatics. PET-MAD's energies favour large dipoles more than r²SCAN's do, so it probably exaggerates differences between layers. The slab's free faces can set its gap. The melt's height is fixed by an assumed volume for each oxide, which the added thickness mostly repeats.", "note": "This is one small glass. Its step scatters from glass to glass by 0.6 to 1.2 V, depending on the layer, so only the mean of many is a prediction. A state's shares are as our DFT code divides it among the atoms, and another division would give other shares.", "caution": "Some of these results are doubtful; see the notes after them.", "zero_of_the_shifts": "The blank only adds HfO₂ to HfO₂, which should shift nothing, yet its vacuum step lies 0.26 ± 0.05 V from that of the stack with no layer, for an unknown cause. So the zero of these shifts is unsure by about that much, and those from the blank were mostly more negative than the measured ones.", "threshold_shift_of_all_cells_V": {"mean": -0.612, "standard_error": 0.08, "cells": 127, "mean_from_the_stack_with_no_layer": -0.344}, "r2SCAN": {"vacuum_step_hafnia_less_silica_eV": -1.248, "slab_gap_eV": 3.476, "highest_filled_state_shares": {"O": 0.93, "Si": 0.0, "Hf": 0.05, "Sm": 0.02}, "lowest_empty_state_shares": {"O": 0.39, "Si": 0.0, "Hf": 0.61, "Sm": 0.0}, "threshold_shift_V": -0.34, "largest_force_left_eV_per_angstrom": 0.645, "dopants": {"Sm": {"effective_coordination_number": 5.15, "oxygen_bond_angstrom": 2.318, "share_of_its_oxygens_on_Si": 0.48, "share_of_its_oxygens_on_Hf": 0.52}}, "Si_O_Si_bridges": 42, "oxygens_on_one_Si": 12, "O_O_bonds": 0}, "structure_from_the_learned_potentials": {"cell_angstrom": [10.5, 10.5, 29.0], "elements": "O Si O O Si O O O O O O O Si Si O O Si Si O O Si O O O O O O Si Si O Si Si O Si Si Si O Si O O O Si Si O O O O O Si Si O O Si Si O O O O O O Si O O O O Si O O O O Si O O O O Hf O O Hf O O O O O O O Hf O O O O O O Hf O O O O Hf O O O Hf Hf O O Hf Hf O O O O O O O O Hf O Hf O Hf Hf O Hf O Hf O Hf O Hf Hf O Hf O O Hf O Hf Hf O O Hf O Hf Sm Sm Sm O O O O O O O O Sm O Sm Sm O O Sm O Sm", "tags": "11101010001001110000010010011111101100010101111100010010000101001011001012222211221111222121212211221211112221111112122212222121211121212221121111111111111111111111", "positions_angstrom": [[2.173, 5.558, 9.769], [2.404, 9.57, 11.694], [10.471, 1.571, 10.225], [10.174, 3.996, 5.044], [8.778, 2.527, 13.61], [6.128, 1.006, 5.522], [5.516, 1.425, 9.968], [4.032, 7.667, 8.146], [0.287, 7.834, 7.36], [8.171, 8.088, 7.71], [3.265, 5.302, 12.487], [9.475, 1.37, 5.436], [5.433, 10.312, 6.417], [2.984, 4.283, 9.284], [9.972, 8.558, 9.674], [8.912, 10.132, 11.366], [9.619, 8.668, 8.11], [2.504, 10.096, 6.678], [2.319, 4.42, 5.423], [2.261, 8.677, 5.876], [0.765, 8.012, 5.816], [7.104, 6.901, 9.846], [1.303, 0.606, 6.305], [10.314, 9.224, 5.205], [10.203, 7.613, 12.124], [5.412, 8.695, 6.099], [7.575, 3.194, 5.346], [0.608, 4.024, 14.682], [4.831, 0.281, 10.908], [4.247, 4.149, 10.4], [6.29, 7.019, 11.248], [8.992, 1.189, 10.751], [10.191, 4.129, 9.646], [4.936, 7.294, 6.842], [4.463, 5.429, 11.438], [0.724, 3.0, 10.247], [6.409, 2.52, 7.649], [6.594, 1.3, 8.71], [6.242, 6.45, 7.289], [2.091, 2.898, 9.374], [8.523, 5.543, 8.268], [10.111, 8.959, 11.242], [10.264, 0.127, 6.089], [8.02, 1.228, 9.449], [1.18, 3.575, 11.675], [5.504, 0.173, 12.368], [2.967, 8.947, 13.039], [6.857, 8.095, 12.218], [9.132, 2.937, 5.753], [0.816, 5.0, 5.677], [6.099, 10.469, 7.899], [2.479, 8.455, 10.45], [6.217, 2.586, 6.023], [9.75, 4.507, 8.142], [0.565, 5.327, 13.679], [9.269, 3.171, 7.357], [0.504, 5.069, 7.275], [4.152, 6.164, 5.965], [0.719, 6.55, 5.112], [4.743, 9.471, 9.94], [3.755, 4.588, 6.196], [4.7, 6.892, 10.75], [2.544, 9.824, 8.27], [3.454, 4.271, 7.759], [0.838, 9.924, 11.695], [7.463, 6.754, 8.281], [10.372, 2.727, 13.991], [8.589, 2.148, 11.964], [3.888, 0.28, 6.276], [4.923, 3.544, 5.697], [3.464, 8.784, 9.183], [9.679, 10.195, 7.552], [8.501, 9.17, 17.879], [2.636, 2.455, 21.936], [10.411, 2.447, 22.13], [4.041, 7.696, 22.426], [2.669, 0.698, 23.887], [7.92, 0.699, 23.887], [3.889, 2.714, 15.587], [3.532, 9.325, 18.205], [10.404, 5.943, 22.135], [7.914, 4.198, 23.901], [0.684, 9.636, 18.745], [6.687, 4.497, 19.376], [3.198, 1.366, 14.163], [3.852, 4.108, 20.262], [9.287, 4.194, 22.426], [2.664, 4.195, 23.896], [0.23, 0.692, 23.945], [0.885, 2.042, 18.594], [2.628, 5.941, 21.938], [9.078, 6.081, 18.254], [7.878, 5.941, 21.94], [7.963, 5.976, 19.852], [7.887, 2.457, 21.94], [10.411, 9.442, 22.127], [8.741, 2.56, 18.072], [3.774, 7.751, 20.334], [1.378, 2.446, 23.518], [7.917, 7.694, 23.891], [1.288, 7.582, 20.065], [5.476, 7.701, 23.956], [4.975, 7.853, 18.566], [7.489, 8.343, 16.068], [1.307, 4.27, 19.993], [9.03, 4.184, 20.312], [4.04, 4.198, 22.425], [6.629, 2.449, 23.523], [5.157, 9.446, 22.134], [5.294, 4.039, 16.454], [8.666, 0.659, 20.03], [8.175, 1.271, 14.376], [9.09, 7.773, 20.278], [5.91, 2.113, 19.002], [3.389, 0.718, 20.103], [0.226, 7.695, 23.95], [4.986, 4.105, 18.425], [5.48, 0.698, 23.948], [9.292, 7.692, 22.423], [5.473, 4.198, 23.954], [7.731, 9.272, 19.763], [4.046, 0.7, 22.422], [2.665, 7.694, 23.893], [6.624, 5.947, 23.526], [5.162, 2.45, 22.133], [7.74, 2.62, 19.723], [5.154, 5.949, 22.139], [2.325, 9.282, 19.846], [2.635, 9.445, 21.937], [2.462, 5.933, 19.769], [10.49, 7.598, 18.293], [0.049, 7.803, 16.395], [1.377, 9.442, 23.518], [10.39, 4.471, 16.033], [7.887, 9.445, 21.938], [2.363, 2.609, 19.79], [0.223, 4.193, 23.952], [9.297, 0.694, 22.42], [6.627, 9.446, 23.52], [4.795, 3.408, 13.955], [4.584, 0.9, 16.337], [1.373, 5.942, 23.522], [3.508, 2.654, 18.029], [4.617, 0.692, 18.298], [1.267, 5.923, 11.684], [7.55, 9.985, 13.289], [9.819, 6.937, 14.599], [5.827, 7.549, 16.891], [4.105, 5.956, 18.46], [6.586, 7.476, 19.754], [8.815, 8.883, 14.617], [6.012, 5.518, 12.114], [8.046, 3.928, 13.851], [2.185, 3.617, 14.91], [7.757, 6.528, 15.263], [3.069, 2.877, 12.66], [3.205, 0.517, 11.284], [4.312, 10.082, 14.313], [6.386, 4.91, 14.498], [1.285, 6.029, 18.134], [5.972, 9.826, 18.936], [9.851, 0.663, 17.957], [6.245, 9.419, 14.975], [10.395, 4.212, 18.157]]}, "structure_after_r2SCAN": {"cell_angstrom": [10.5, 10.5, 29.0], "elements": "O Si O O Si O O O O O O O Si Si O O Si Si O O Si O O O O O O Si Si O Si Si O Si Si Si O Si O O O Si Si O O O O O Si Si O O Si Si O O O O O O Si O O O O Si O O O O Si O O O O Hf O O Hf O O O O O O O Hf O O O O O O Hf O O O O Hf O O O Hf Hf O O Hf Hf O O O O O O O O Hf O Hf O Hf Hf O Hf O Hf O Hf O Hf Hf O Hf O O Hf O Hf Hf O O Hf O Hf Sm Sm Sm O O O O O O O O Sm O Sm Sm O O Sm O Sm", "tags": "11101010001001110000010010011111101100010101111100010010000101001011001012222211221111222121212211221211112221111112122212222121211121212221121111111111111111111111", "positions_angstrom": [[2.237, 5.598, 9.822], [2.214, 9.506, 11.54], [10.309, 1.807, 10.61], [10.174, 3.996, 5.044], [8.502, 2.548, 13.756], [6.128, 1.006, 5.522], [5.438, 1.369, 9.917], [4.032, 7.667, 8.146], [0.287, 7.834, 7.36], [8.171, 8.088, 7.71], [3.566, 5.215, 12.604], [9.475, 1.37, 5.436], [5.433, 10.312, 6.417], [2.951, 4.291, 9.283], [9.888, 8.537, 9.677], [8.747, 10.155, 11.336], [9.619, 8.668, 8.11], [2.504, 10.096, 6.678], [2.319, 4.42, 5.423], [2.261, 8.677, 5.876], [0.765, 8.012, 5.816], [7.079, 6.983, 9.82], [1.303, 0.606, 6.305], [10.314, 9.224, 5.205], [9.967, 7.715, 12.183], [5.412, 8.695, 6.099], [7.575, 3.194, 5.346], [0.264, 4.234, 14.512], [4.7, 0.226, 10.821], [4.268, 4.094, 10.325], [6.258, 7.044, 11.205], [8.833, 1.25, 10.897], [10.141, 4.205, 9.664], [4.936, 7.294, 6.842], [4.566, 5.339, 11.359], [0.65, 3.186, 10.401], [6.409, 2.52, 7.649], [6.594, 1.3, 8.71], [6.242, 6.45, 7.289], [2.003, 2.94, 9.486], [8.523, 5.543, 8.268], [9.916, 8.984, 11.226], [10.264, 0.127, 6.089], [7.983, 1.338, 9.513], [1.244, 3.793, 11.754], [5.154, 0.25, 12.336], [2.623, 8.669, 12.836], [6.726, 8.153, 12.198], [9.132, 2.937, 5.753], [0.816, 5.0, 5.677], [6.099, 10.469, 7.899], [2.349, 8.378, 10.328], [6.217, 2.586, 6.023], [9.75, 4.507, 8.142], [0.479, 5.598, 13.652], [9.269, 3.171, 7.357], [0.504, 5.069, 7.275], [4.152, 6.164, 5.965], [0.719, 6.55, 5.112], [4.698, 9.384, 9.926], [3.755, 4.588, 6.196], [4.652, 6.858, 10.754], [2.544, 9.824, 8.27], [3.454, 4.271, 7.759], [0.683, 9.947, 11.55], [7.463, 6.754, 8.281], [10.039, 3.029, 13.664], [8.138, 1.921, 12.2], [3.888, 0.28, 6.276], [4.923, 3.544, 5.697], [3.413, 8.744, 9.148], [9.679, 10.195, 7.552], [7.6, 9.181, 17.603], [1.514, 2.487, 21.651], [9.289, 2.479, 21.846], [2.919, 7.729, 22.141], [1.547, 0.73, 23.602], [6.798, 0.731, 23.602], [3.255, 2.546, 15.456], [2.528, 9.414, 17.952], [9.282, 5.976, 21.85], [6.792, 4.23, 23.617], [-0.318, 9.712, 18.464], [5.785, 4.526, 18.998], [2.601, 1.179, 14.02], [2.807, 4.161, 19.983], [8.166, 4.226, 22.142], [1.543, 4.228, 23.612], [-0.892, 0.724, 23.661], [-0.038, 2.07, 18.14], [1.506, 5.973, 21.654], [8.133, 6.186, 17.925], [6.756, 5.973, 21.656], [7.022, 6.008, 19.534], [6.765, 2.489, 21.656], [9.289, 9.474, 21.842], [7.768, 2.446, 17.726], [2.775, 7.795, 20.004], [0.256, 2.478, 23.234], [6.795, 7.727, 23.607], [0.283, 7.611, 19.781], [4.354, 7.733, 23.671], [3.945, 7.905, 18.19], [6.611, 8.362, 15.917], [0.302, 4.289, 19.672], [8.051, 4.198, 20.004], [2.919, 4.23, 22.141], [5.507, 2.482, 23.238], [4.035, 9.478, 21.849], [4.484, 4.035, 16.307], [7.594, 0.69, 19.907], [8.379, 1.269, 14.737], [8.061, 7.806, 20.031], [4.938, 2.153, 18.913], [2.335, 0.748, 19.908], [-0.896, 7.727, 23.666], [4.023, 4.127, 18.235], [4.358, 0.73, 23.664], [8.171, 7.725, 22.138], [4.352, 4.23, 23.67], [6.802, 9.344, 19.492], [2.924, 0.732, 22.137], [1.543, 7.726, 23.609], [5.502, 5.979, 23.241], [4.04, 2.482, 21.848], [6.83, 2.599, 19.423], [4.032, 5.981, 21.855], [1.277, 9.341, 19.558], [1.513, 9.477, 21.653], [1.49, 5.964, 19.476], [9.583, 7.679, 18.027], [-0.491, 7.949, 16.2], [0.255, 9.474, 23.234], [9.718, 4.71, 15.639], [6.765, 9.477, 21.654], [1.32, 2.624, 19.464], [-0.899, 4.225, 23.668], [8.176, 0.726, 22.136], [5.505, 9.478, 23.236], [4.434, 2.986, 13.924], [3.882, 0.805, 16.32], [0.251, 5.974, 23.238], [2.613, 2.611, 17.81], [3.678, 0.722, 18.251], [1.574, 6.281, 11.862], [7.196, 10.197, 13.256], [9.191, 6.908, 14.47], [4.603, 7.96, 16.354], [3.174, 5.997, 18.152], [5.664, 7.446, 19.132], [8.12, 8.884, 14.724], [6.143, 5.47, 11.921], [7.48, 3.721, 14.042], [1.668, 3.66, 15.055], [6.933, 6.56, 15.15], [3.04, 2.521, 12.334], [3.028, 0.398, 11.08], [3.639, 9.746, 14.631], [5.675, 4.82, 14.397], [0.356, 6.063, 17.863], [4.989, 9.821, 18.818], [8.992, 0.649, 17.07], [5.756, 9.793, 14.878], [9.43, 4.212, 17.801]]}, "notes_on_the_results": {"known_limit": "Where our DFT code holds a lanthanide's 4f shell in the core, it uses pslibrary's PAW files with an added f projector. That projector was set by agreement with VASP, so a repeat in VASP isn't wholly independent. "}, "run_times": ["melt and quench of 2 cells with the learned potential PET-MAD, 64 runs (164 atoms): 2,172 to 5,386 s each on 4 vCPUs (AMD EPYC, Intel Xeon).", "r²SCAN relaxation in our DFT code, 128 runs (164 atoms): 154 to 1,190 s each on 16 vCPUs (AMD EPYC, Intel Xeon).", "HSE06 single point in our DFT code, 4 runs (164 atoms): 457 to 624 s each on 16 vCPUs (AMD EPYC)."]}